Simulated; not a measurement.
{"formula": "SrCaCdO2Cl2", "space_group": "Cm", "property": "effective masses", "method": {"name": "r²SCAN without spin–orbit coupling or phonons, as the bare bands' conductivity masses, averaged over each edge's carriers at 300 K", "program": "The DFT code and BoltzTraP2 26.3.1", "known_error": "We have no test on bands as narrow as its holes', whose masses depend strongly on the functional, and whose real carriers often hop as small polarons, while in our tests the electrons' masses of 12 semiconductors were 8% off HSE06's."}, "notes": ["A carrier's mass is the harmonic mean over directions.", "The distance to the next band is the least at one k-point, among the states within 0.1 eV of the edge.", "Coordinates of k are in the reciprocal axes of the conventional cell.", "The remaining notes are on the crystal's structure and ground state.", "The gap in r²SCAN is typically 20 to 30% too narrow, by our tests."], "structure": {"cell": {"a": 12.408, "b": 3.874, "c": 7.132, "beta": 121.8}, "sites": [["Sr", "2a", 0, 0, 0], ["Ca", "2a", 0.4189, 0, 0.523], ["Cd", "2a", 0.202, 0, 0.7465], ["O", "2a", 0.022, 0, 0.6847], ["O", "2a", 0.3795, 0, 0.7995], ["Cl", "2a", 0.6059, 0, 0.3853], ["Cl", "2a", 0.7827, 0, 0.1348]], "relaxed_in": "r²SCAN", "starting_structure": "a calculated one from the Open Quantum Materials Database"}, "values": {"electron_mass_mₑ": 0.48, "electron_masses_by_direction_mₑ": {"normal to the bc plane": 0.46, "along b": 0.48, "along c": 0.49}, "electron_density_of_states_mass_mₑ": 0.47, "effective_density_of_conduction_states_at_300_K_per_cm3": 8e+18, "conduction_bottom_at": "Γ", "distance_to_the_next_conduction_band_eV": 2.34, "hole_mass_mₑ": 3.6, "hole_masses_by_direction_mₑ": {"along a": 2.1, "along b": 5.4, "normal to the ab plane": 5.6}, "hole_density_of_states_mass_mₑ": 6.5, "effective_density_of_valence_states_at_300_K_per_cm3": 4.1e+20, "valence_top_at": "near k = (0.92, 0, 0.08)", "distance_to_the_next_valence_band_eV": 0.06}, "ground_state": {"method": "r²SCAN", "program": "dft", "energy_above_hull_meV_per_atom": 77, "magnetic_order": "none"}, "run_times": {"this_property": ["r²SCAN single point with band energies, 2 runs (7 atoms, 72 k-points): 17 s (bands at 1 k-point) and 34 s (bands at 112 k-points) on 4 vCPUs (Intel Xeon).", "r²SCAN single point with band energies, 4 runs (7 atoms, 72 k-points): from 5 s to 12 s (both of those: bands at 320 k-points) on 16 vCPUs, summing to 35 s.", "BoltzTraP2, band interpolation and Boltzmann transport (7 atoms, 4 bands, 631 irreducible k-points): 12 s on 4 vCPUs (Intel Xeon).", "Together these used 14 vCPU-minutes."]}}